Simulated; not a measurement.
{"formula": "Rh2CuB", "space_group": "Cmcm", "property": "electron–phonon coupling and superconductivity", "method": {"name": "Harmonic phonons and their coupling to the electrons by linear response in r²SCAN, without spin–orbit coupling, and then the isotropic Eliashberg equations, with an assumed μ* of 0.13, the conventional value (arXiv:cond-mat/9604124), which we take at the phonons' root mean square energy", "program": "dft", "known_error": "In our tests on 39 superconductors it gave 0.3 to 5.5 times the measured transition temperature, and typically 1.3 times, on 20 its λ was typically 1.5 times the value inferred from experiment, and a few metals that hardly superconduct, or don't, got transitions of up to 12 K."}, "notes": ["The mesh of phonons stands for a supercell 11 Å wide. The electrons' smearing of 0.4 eV, with which the phonons were calculated, can hide a weak charge-density wave. For the sums over the Fermi surface, the phonons and their coupling were interpolated onto a much denser mesh.", "A transition temperature of zero means that none was found down to 0.1 K."], "structure": {"cell": {"a": 2.871, "b": 11.455, "c": 5.616}, "sites": [["Rh", "8f", 0, 0.1476, 0.0053], ["Cu", "4c", 0, 0.4991, 0.25], ["B", "4c", 0, 0.2919, 0.25]], "relaxed_in": "r²SCAN", "starting_structure": "a calculated one from the Alexandria database"}, "values": {"electron_phonon_coupling_lambda": 0.25, "lambda_by_the_element_that_moves": {"Rh": 0.15, "Cu": 0.07, "B": 0.03}, "three_lowest_branches_share_of_lambda_percent": 29, "most_strongly_coupled_share_of_the_zone_that_gives_half_of_lambda_percent": 46, "superconducting_temperature_K": 0.0, "superconducting_temperature_at_other_mu_star_K": {"0.10": 0, "0.16": 0}, "superconducting_temperature_anisotropic_K": 0.0, "sommerfeld_coefficient_with_phonon_enhancement_mJ_per_K2_per_mol_of_formula_units": 7.8, "states_of_both_spins_at_fermi_level_per_eV_per_atom": 0.67, "plasma_energy_eV": 4.6, "root_mean_square_fermi_speed_1e6_m_per_s": 0.38, "coupling_weighted_logarithmic_mean_phonon_energy_meV": 19, "coupling_weighted_root_mean_square_phonon_energy_meV": 28, "lambda_times_mean_square_phonon_energy_meV2": 190, "phonon_energy_below_which_half_of_lambda_lies_meV": 19, "highest_phonon_energy_meV": 76}, "ground_state": {"method": "r²SCAN", "program": "dft", "energy_above_hull_meV_per_atom": 0, "magnetic_order": "none"}, "notes_on_the_results": {"notes": ["With an eighth of the points on the mesh for the Fermi surface, λ comes out within 1%. The full mesh's density of states is within 3% of the converged one. The phonons' own mesh wasn't refined. At q = (0, 0, 0.5), q = (0, 1, 0.5), q = (0.5, 0.5, 0), q = (0.5, 0.5, 0.5) and q = (0.5, 1.5, 0) in the reciprocal axes of the cell that is given, where a distortion would double the primitive cell, the phonons are merely interpolated, so an instability there could be missed."]}, "run_times": {"this_property": ["r²SCAN single point, 2 runs (8 atoms): 4 s (120 k-points) and 34 s (1,120 k-points) on 4 vCPUs (Intel Xeon).", "r²SCAN relaxation (8 atoms, 400 k-points, 4 steps): 5 s on 16 vCPUs (Intel Xeon).", "r²SCAN DFPT electron–phonon coupling with its ground state, Boltzmann resistivity and Eliashberg equations (8 atoms, 540 k-points, 20-point q-mesh, 10,240-point fine k- and q-mesh): 2.2 h on 60 vCPUs (Intel Xeon).", "Together these used 135 vCPU-hours."]}}